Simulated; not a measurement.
{"material": "amorphous Dy₂Zn₂O₅ on GaN", "family": "amorphous insulators on GaN and silicon carbide", "design": {"channel": "GaN", "host": "Zn", "guest": "Dy", "share": 0.5, "nitrogen": 0}, "what": "one periodic stack of amorphous Dy₂Zn₂O₅ and GaN(0001), with two interfaces", "formula": "Dy26Ga120Zn26H18N120O74", "method": "Quenched from the melt with the learned potential PET-MAD, and partly relaxed in r²SCAN (our DFT code) with the channel's inner planes held. The barriers use this stack's line-up, HSE06 edges for the channel, and dielectric-dependent PBE0 edges for the vibrating glass. The channel is two mirrored halves, whose backs are capped with hydrogen and face each other across a gap.", "check_against_measurements": {"summary": "Barriers for holes were compared with 18 photoemission values from three groups, mostly of simple oxides on GaN. A change of insulator within one group's values was 0.63 eV off, against 1.03 eV for predicting no change, but among the metal oxides alone it was hardly better than predicting no change. Barriers for electrons failed the same check (1.6 eV off, no better than no change), and oxynitrides, the interface's own dipole and the other properties are unchecked.", "properties": {"barrier for holes": {"bar": "missed, with an error in a change of 0.63 eV, where 0.5 was allowed and predicting no change gives 1.03", "least_change_taken_as_resolved": "0.65 eV"}}, "failed": {"barrier for electrons": "an error in a change of 1.63 eV, against a bar of 0.50 and 1.60 for predicting no change"}}, "known_limit": "Against 12 measured cases on GaN and SiC, ten of this method's conduction edges were within about 0.8 eV, as often high as low. MgO's was about 3 eV too low, and that of an oxide of Al and Ti 1.5 eV too high. So a change in the barrier for electrons between insulators was no better than predicting none. Where our DFT code holds a lanthanide's 4f shell in the core, it uses pslibrary's PAW files with an added f projector. That projector was set by agreement with VASP, so a repeat in VASP isn't wholly independent.", "caveats": ["The learned potential treated Dy as Y. DFT has Dy with its 4f shell in the core, so the edges leave out any 4f levels.", "By our own rule, a cell is partly crystallised if its cations' strongest Bragg peak is over half a perfect crystal's. Glassy ones have 0.15 to 0.4 of it, and some lie between.", "The hybrid's gaps of these glasses can miss those of real films by about 2 eV either way. Silica's is 9.9 eV against a measured 8.9 (Afanas'ev and Stesmans, 2000), and MgO's barriers on GaN are 2.3 eV for holes and 0.1 for electrons, against a measured 1.2 and 2.8 (Supardan and colleagues, 2019)."], "against_photoemission": "This very pair wasn't compared. In the check's ZnO on GaN, the barrier for holes is 0.71 eV below one group's measured value. This design may miss by another amount.", "quench_ps": 13.8, "partly_crystallised": false, "strongest_bragg_peak_of_the_cations": 0.426, "barriers_ev": {"electrons": 0.695, "holes": 0.512}, "r2scan_gap_at_one_k_point_ev": 2.191, "largest_force_left_ev_angstrom": 0.075, "structure_from_learned_potential": {"lattice_angstrom": [[9.567, 5.524, 0.0], [-9.567, 5.524, 0.0], [0.0, 0.0, 46.852]], "sites_fractional": [["Ga", 0.003, 0.503, 0.5987], ["Ga", 0.1679, 0.8347, 0.5984], ["Ga", 0.9963, 0.0013, 0.5974], ["Ga", 0.168, 0.3319, 0.5916], ["Ga", 0.3351, 0.6665, 0.6014], ["Ga", 0.3362, 0.1673, 0.5991], ["Ga", 0.5009, 0.4971, 0.602], ["Ga", 0.6628, 0.828, 0.6003], ["Ga", 0.5005, 0.9992, 0.599], ["Ga", 0.6707, 0.3365, 0.5993], ["Ga", 0.8342, 0.6685, 0.6004], ["Ga", 0.8324, 0.1626, 0.5978], ["N", 0.1706, 0.6678, 0.5856], ["N", 0.3344, 0.0003, 0.5849], ["N", 0.1684, 0.166, 0.5844], ["N", 0.3361, 0.5005, 0.5863], ["N", 0.4985, 0.8305, 0.5858], ["N", 0.5027, 0.335, 0.5856], ["N", 0.6647, 0.663, 0.5864], ["N", 0.8264, 0.9948, 0.5843], ["N", 0.6678, 0.1681, 0.5853], ["N", 0.8368, 0.503, 0.5855], ["N", 0.0003, 0.8342, 0.5852], ["N", 0.0005, 0.333, 0.5851], ["Ga", 0.1679, 0.6672, 0.5438], ["Ga", 0.3337, 0.9999, 0.5435], ["Ga", 0.1672, 0.1648, 0.5424], ["Ga", 0.3364, 0.5027, 0.5433], ["Ga", 0.5002, 0.8331, 0.544], ["Ga", 0.5007, 0.3341, 0.544], ["Ga", 0.6667, 0.6663, 0.5444], ["Ga", 0.8315, 0.9985, 0.5432], ["Ga", 0.6661, 0.1669, 0.5436], ["Ga", 0.8334, 0.5007, 0.5438], ["Ga", 0.9997, 0.8325, 0.5436], ["Ga", 0.9984, 0.3334, 0.5426], ["N", 0.0, 0.5, 0.5298], ["N", 0.1667, 0.8333, 0.5298], ["N", 0.0, 0.0, 0.5298], ["N", 0.1667, 0.3333, 0.5298], ["N", 0.3333, 0.6667, 0.5298], ["N", 0.3333, 0.1667, 0.5298], ["N", 0.5, 0.5, 0.5298], ["N", 0.6667, 0.8333, 0.5298], ["N", 0.5, 0.0, 0.5298], ["N", 0.6667, 0.3333, 0.5298], ["N", 0.8333, 0.6667, 0.5298], ["N", 0.8333, 0.1667, 0.5298], ["Ga", 0.0, 0.5, 0.488], ["Ga", 0.1667, 0.8333, 0.488], ["Ga", 0.0, 0.0, 0.488], ["Ga", 0.1667, 0.3333, 0.488], ["Ga", 0.3333, 0.6667, 0.488], ["Ga", 0.3333, 0.1667, 0.488], ["Ga", 0.5, 0.5, 0.488], ["Ga", 0.6667, 0.8333, 0.488], ["Ga", 0.5, 0.0, 0.488], ["Ga", 0.6667, 0.3333, 0.488], ["Ga", 0.8333, 0.6667, 0.488], ["Ga", 0.8333, 0.1667, 0.488], ["N", 0.1667, 0.6667, 0.4743], ["N", 0.3333, 1.0, 0.4743], ["N", 0.1667, 0.1667, 0.4743], ["N", 0.3333, 0.5, 0.4743], ["N", 0.5, 0.8333, 0.4743], ["N", 0.5, 0.3333, 0.4743], ["N", 0.6667, 0.6667, 0.4743], ["N", 0.8333, 1.0, 0.4743], ["N", 0.6667, 0.1667, 0.4743], ["N", 0.8333, 0.5, 0.4743], ["N", 0.0, 0.8333, 0.4743], ["N", 1.0, 0.3333, 0.4743], ["Ga", 0.1667, 0.6667, 0.4326], ["Ga", 0.3333, 1.0, 0.4326], ["Ga", 0.1667, 0.1667, 0.4326], ["Ga", 0.3333, 0.5, 0.4326], ["Ga", 0.5, 0.8333, 0.4326], ["Ga", 0.5, 0.3333, 0.4326], ["Ga", 0.6667, 0.6667, 0.4326], ["Ga", 0.8333, 1.0, 0.4326], ["Ga", 0.6667, 0.1667, 0.4326], ["Ga", 0.8333, 0.5, 0.4326], ["Ga", 0.0, 0.8333, 0.4326], ["Ga", 1.0, 0.3333, 0.4326], ["N", 0.0, 0.5, 0.4189], ["N", 0.1667, 0.8333, 0.4189], ["N", 0.0, 0.0, 0.4189], ["N", 0.1667, 0.3333, 0.4189], ["N", 0.3333, 0.6667, 0.4189], ["N", 0.3333, 0.1667, 0.4189], ["N", 0.5, 0.5, 0.4189], ["N", 0.6667, 0.8333, 0.4189], ["N", 0.5, 0.0, 0.4189], ["N", 0.6667, 0.3333, 0.4189], ["N", 0.8333, 0.6667, 0.4189], ["N", 0.8333, 0.1667, 0.4189], ["Ga", 0.0, 0.5, 0.3771], ["Ga", 0.1667, 0.8333, 0.3771], ["Ga", 0.0, 0.0, 0.3771], ["Ga", 0.1667, 0.3333, 0.3771], ["Ga", 0.3333, 0.6667, 0.3771], ["Ga", 0.3333, 0.1667, 0.3771], ["Ga", 0.5, 0.5, 0.3771], ["Ga", 0.6667, 0.8333, 0.3771], ["Ga", 0.5, 0.0, 0.3771], ["Ga", 0.6667, 0.3333, 0.3771], ["Ga", 0.8333, 0.6667, 0.3771], ["Ga", 0.8333, 0.1667, 0.3771], ["N", 0.1667, 0.6667, 0.3635], ["N", 0.3333, 1.0, 0.3635], ["N", 0.1667, 0.1667, 0.3635], ["N", 0.3333, 0.5, 0.3635], ["N", 0.5, 0.8333, 0.3635], ["N", 0.5, 0.3333, 0.3635], ["N", 0.6667, 0.6667, 0.3635], ["N", 0.8333, 1.0, 0.3635], ["N", 0.6667, 0.1667, 0.3635], ["N", 0.8333, 0.5, 0.3635], ["N", 0.0, 0.8333, 0.3635], ["N", 1.0, 0.3333, 0.3635], ["H", 0.3333, 1.0, 0.3417], ["H", 0.1667, 0.1667, 0.3417], ["H", 0.3333, 0.5, 0.3417], ["H", 0.5, 0.8333, 0.3417], ["H", 0.6667, 0.6667, 0.3417], ["H", 0.6667, 0.1667, 0.3417], ["H", 0.8333, 0.5, 0.3417], ["H", 0.0, 0.8333, 0.3417], ["H", 1.0, 0.3333, 0.3417], ["Ga", 0.0058, 0.5023, 0.0073], ["Ga", 0.1731, 0.8349, 0.9983], ["Ga", 0.0086, 0.0018, 0.9991], ["Ga", 0.1771, 0.3403, 0.9985], ["Ga", 0.3475, 0.6745, 0.9964], ["Ga", 0.3368, 0.1689, 0.9994], ["Ga", 0.5026, 0.4978, 0.0007], ["Ga", 0.6768, 0.8356, 0.0018], ["Ga", 0.5057, 0.0057, 0.9973], ["Ga", 0.6702, 0.3328, 0.0014], ["Ga", 0.8373, 0.6663, 0.001], ["Ga", 0.8363, 0.1661, 0.0016], ["N", 0.1766, 0.6688, 0.0124], ["N", 0.3376, 0.0012, 0.0125], ["N", 0.1706, 0.1715, 0.0131], ["N", 0.3398, 0.5071, 0.013], ["N", 0.5078, 0.8392, 0.0126], ["N", 0.5032, 0.3334, 0.0145], ["N", 0.6699, 0.6649, 0.0143], ["N", 0.8429, 0.0024, 0.0143], ["N", 0.6699, 0.1659, 0.0144], ["N", 0.8384, 0.5008, 0.0147], ["N", 0.0061, 0.8337, 0.0133], ["N", 0.0067, 0.3351, 0.0137], ["Ga", 0.1706, 0.6695, 0.0555], ["Ga", 0.3346, 0.0007, 0.0545], ["Ga", 0.1672, 0.1672, 0.0549], ["Ga", 0.3342, 0.5015, 0.0548], ["Ga", 0.5007, 0.8345, 0.0546], ["Ga", 0.4997, 0.3331, 0.0556], ["Ga", 0.6665, 0.6661, 0.0557], ["Ga", 0.835, 0.0, 0.0557], ["Ga", 0.666, 0.1655, 0.0555], ["Ga", 0.8323, 0.4999, 0.0566], ["Ga", 0.0013, 0.834, 0.055], ["Ga", 0.0011, 0.3318, 0.0561], ["N", 0.0, 0.5, 0.0691], ["N", 0.1667, 0.8333, 0.0691], ["N", 0.0, 0.0, 0.0691], ["N", 0.1667, 0.3333, 0.0691], ["N", 0.3333, 0.6667, 0.0691], ["N", 0.3333, 0.1667, 0.0691], ["N", 0.5, 0.5, 0.0691], ["N", 0.6667, 0.8333, 0.0691], ["N", 0.5, 0.0, 0.0691], ["N", 0.6667, 0.3333, 0.0691], ["N", 0.8333, 0.6667, 0.0691], ["N", 0.8333, 0.1667, 0.0691], ["Ga", 0.0, 0.5, 0.1109], ["Ga", 0.1667, 0.8333, 0.1109], ["Ga", 0.0, 0.0, 0.1109], ["Ga", 0.1667, 0.3333, 0.1109], ["Ga", 0.3333, 0.6667, 0.1109], ["Ga", 0.3333, 0.1667, 0.1109], ["Ga", 0.5, 0.5, 0.1109], ["Ga", 0.6667, 0.8333, 0.1109], ["Ga", 0.5, 0.0, 0.1109], ["Ga", 0.6667, 0.3333, 0.1109], ["Ga", 0.8333, 0.6667, 0.1109], ["Ga", 0.8333, 0.1667, 0.1109], ["N", 0.1667, 0.6667, 0.1245], ["N", 0.3333, 1.0, 0.1245], ["N", 0.1667, 0.1667, 0.1245], ["N", 0.3333, 0.5, 0.1245], ["N", 0.5, 0.8333, 0.1245], ["N", 0.5, 0.3333, 0.1245], ["N", 0.6667, 0.6667, 0.1245], ["N", 0.8333, 1.0, 0.1245], ["N", 0.6667, 0.1667, 0.1245], ["N", 0.8333, 0.5, 0.1245], ["N", 0.0, 0.8333, 0.1245], ["N", 1.0, 0.3333, 0.1245], ["Ga", 0.1667, 0.6667, 0.1663], ["Ga", 0.3333, 1.0, 0.1663], ["Ga", 0.1667, 0.1667, 0.1663], ["Ga", 0.3333, 0.5, 0.1663], ["Ga", 0.5, 0.8333, 0.1663], ["Ga", 0.5, 0.3333, 0.1663], ["Ga", 0.6667, 0.6667, 0.1663], ["Ga", 0.8333, 1.0, 0.1663], ["Ga", 0.6667, 0.1667, 0.1663], ["Ga", 0.8333, 0.5, 0.1663], ["Ga", 0.0, 0.8333, 0.1663], ["Ga", 1.0, 0.3333, 0.1663], ["N", 0.0, 0.5, 0.18], ["N", 0.1667, 0.8333, 0.18], ["N", 0.0, 0.0, 0.18], ["N", 0.1667, 0.3333, 0.18], ["N", 0.3333, 0.6667, 0.18], ["N", 0.3333, 0.1667, 0.18], ["N", 0.5, 0.5, 0.18], ["N", 0.6667, 0.8333, 0.18], ["N", 0.5, 0.0, 0.18], ["N", 0.6667, 0.3333, 0.18], ["N", 0.8333, 0.6667, 0.18], ["N", 0.8333, 0.1667, 0.18], ["Ga", 0.0, 0.5, 0.2217], ["Ga", 0.1667, 0.8333, 0.2217], ["Ga", 0.0, 0.0, 0.2217], ["Ga", 0.1667, 0.3333, 0.2217], ["Ga", 0.3333, 0.6667, 0.2217], ["Ga", 0.3333, 0.1667, 0.2217], ["Ga", 0.5, 0.5, 0.2217], ["Ga", 0.6667, 0.8333, 0.2217], ["Ga", 0.5, 0.0, 0.2217], ["Ga", 0.6667, 0.3333, 0.2217], ["Ga", 0.8333, 0.6667, 0.2217], ["Ga", 0.8333, 0.1667, 0.2217], ["N", 0.1667, 0.6667, 0.2354], ["N", 0.3333, 1.0, 0.2354], ["N", 0.1667, 0.1667, 0.2354], ["N", 0.3333, 0.5, 0.2354], ["N", 0.5, 0.8333, 0.2354], ["N", 0.5, 0.3333, 0.2354], ["N", 0.6667, 0.6667, 0.2354], ["N", 0.8333, 1.0, 0.2354], ["N", 0.6667, 0.1667, 0.2354], ["N", 0.8333, 0.5, 0.2354], ["N", 0.0, 0.8333, 0.2354], ["N", 1.0, 0.3333, 0.2354], ["H", 0.3333, 1.0, 0.2572], ["H", 0.1667, 0.1667, 0.2572], ["H", 0.3333, 0.5, 0.2572], ["H", 0.5, 0.8333, 0.2572], ["H", 0.6667, 0.6667, 0.2572], ["H", 0.6667, 0.1667, 0.2572], ["H", 0.8333, 0.5, 0.2572], ["H", 0.0, 0.8333, 0.2572], ["H", 1.0, 0.3333, 0.2572], ["O", 0.0196, 0.1813, 0.917], ["O", 0.9873, 0.7121, 0.6944], ["Dy", 0.6984, 0.2019, 0.9318], ["O", 0.6629, 0.9872, 0.6872], ["Zn", 0.9046, 0.584, 0.8354], ["O", 0.8286, 0.6519, 0.9619], ["O", 0.3351, 0.6572, 0.6412], ["Dy", 0.0855, 0.901, 0.8676], ["O", 0.6393, 0.1314, 0.8563], ["O", 0.6911, 0.5448, 0.6943], ["Zn", 0.0008, 0.3294, 0.656], ["O", 0.8645, 0.3348, 0.6846], ["Zn", 0.5097, 0.3233, 0.9446], ["Dy", 0.0204, 0.5101, 0.8867], ["Zn", 0.7687, 0.7826, 0.8356], ["Dy", 0.1669, 0.188, 0.7114], ["Zn", 0.4987, 0.8368, 0.6638], ["O", 0.2531, 0.0025, 0.9045], ["O", 0.9426, 0.7689, 0.8309], ["Dy", 0.317, 0.7748, 0.8429], ["O", 0.9849, 0.0182, 0.6353], ["Dy", 0.2609, 0.9871, 0.7893], ["O", 0.4336, 0.4894, 0.7819], ["O", 0.7559, 0.7656, 0.7413], ["O", 0.5119, 0.7814, 0.8285], ["O", 0.5167, 0.1957, 0.6872], ["O", 0.9654, 0.3121, 0.8564], ["Dy", 0.8642, 0.7519, 0.7789], ["O", 0.5166, 0.0107, 0.9574], ["O", 0.8063, 0.4721, 0.8684], ["O", 0.2362, 0.6009, 0.904], ["Zn", 0.2941, 0.3055, 0.8611], ["O", 0.5002, 0.4916, 0.9608], ["O", 0.1355, 0.2999, 0.6755], ["Dy", 0.7548, 0.9598, 0.7257], ["O", 0.7384, 0.2578, 0.7413], ["O", 0.6821, 0.3483, 0.6389], ["O", 0.1304, 0.1228, 0.8646], ["Zn", 0.6331, 0.8763, 0.797], ["O", 0.2676, 0.6624, 0.7522], ["Zn", 0.1806, 0.6805, 0.6569], ["O", 0.2748, 0.9581, 0.8413], ["Dy", 0.8523, 0.5192, 0.6684], ["Dy", 0.0118, 0.8795, 0.662], ["O", 0.6069, 0.9246, 0.7605], ["O", 0.1898, 0.3754, 0.9595], ["O", 0.1668, 0.812, 0.9596], ["Dy", 0.6789, 0.167, 0.6653], ["O", 0.3419, 0.1693, 0.6376], ["Zn", 0.609, 0.9481, 0.8653], ["O", 0.1672, 0.8356, 0.6382], ["Dy", 0.6042, 0.4611, 0.8813], ["O", 0.6496, 0.8143, 0.6403], ["Dy", 0.9843, 0.3697, 0.7229], ["Dy", 0.5153, 0.1765, 0.7352], ["O", 0.8063, 0.4185, 0.8094], ["Dy", 0.2003, 0.151, 0.9247], ["Zn", 0.0509, 0.2085, 0.7724], ["Zn", 0.87, 0.023, 0.9421], ["Zn", 0.4607, 0.5828, 0.8222], ["O", 0.4693, 0.2997, 0.8497], ["Dy", 0.3406, 0.0116, 0.6664], ["O", 0.7028, 0.5263, 0.7693], ["Dy", 0.5627, 0.5416, 0.7319], ["O", 0.02, 0.9949, 0.9594], ["Zn", 0.4148, 0.8474, 0.762], ["O", 0.8648, 0.9058, 0.6901], ["Dy", 0.9929, 0.7995, 0.9357], ["Zn", 0.1143, 0.4104, 0.829], ["Zn", 0.7303, 0.8251, 0.8977], ["Zn", 0.5692, 0.8775, 0.9451], ["Dy", 0.4391, 0.107, 0.8726], ["O", 0.4908, 0.4849, 0.6419], ["O", 0.9323, 0.8965, 0.9015], ["O", 0.3844, 0.7066, 0.9565], ["Zn", 0.016, 0.3228, 0.9419], ["O", 0.3336, 0.826, 0.6865], ["O", 0.7041, 0.8371, 0.9624], ["O", 0.8395, 0.6771, 0.6399], ["O", 0.0992, 0.5959, 0.8363], ["Zn", 0.2807, 0.501, 0.7626], ["O", 0.3456, 0.9657, 0.7458], ["Dy", 0.1704, 0.7529, 0.7211], ["O", 0.5103, 0.6482, 0.6979], ["O", 0.9066, 0.3768, 0.9211], ["Zn", 0.6297, 0.6487, 0.6637], ["O", 0.963, 0.151, 0.7351], ["O", 0.6003, 0.637, 0.9082], ["O", 0.9822, 0.5358, 0.7474], ["O", 0.8078, 0.8875, 0.7999], ["O", 0.0991, 0.3919, 0.7872], ["O", 0.2221, 0.4041, 0.7272], ["O", 0.7628, 0.9167, 0.8606], ["O", 0.1797, 0.0113, 0.6934], ["Zn", 0.8131, 0.9844, 0.6564], ["Zn", 0.7889, 0.301, 0.8436], ["Dy", 0.3553, 0.5239, 0.9275], ["O", 0.4299, 0.8935, 0.8832], ["Dy", 0.1075, 0.6193, 0.7857], ["O", 0.6683, 0.3268, 0.9631], ["O", 0.7077, 0.9875, 0.9139], ["O", 0.0155, 0.5026, 0.6381], ["O", 0.3553, 0.3525, 0.9029], ["O", 0.843, 0.1658, 0.6371], ["Dy", 0.2872, 0.8118, 0.9214], ["Dy", 0.9401, 0.1186, 0.8754], ["Dy", 0.2965, 0.5226, 0.6832], ["O", 0.8448, 0.1689, 0.9628], ["Zn", 0.6688, 0.6538, 0.9477], ["O", 0.2953, 0.4623, 0.8433], ["O", 0.4098, 0.307, 0.7297], ["O", 0.0744, 0.796, 0.7707], ["O", 0.1273, 0.5613, 0.6937], ["O", 0.1656, 0.1267, 0.7746], ["Dy", 0.5907, 0.3966, 0.8082], ["O", 0.5059, 0.9995, 0.6382], ["O", 0.3066, 0.8146, 0.7986], ["Zn", 0.797, 0.4194, 0.7632], ["O", 0.0719, 0.7274, 0.8986], ["Zn", 0.8403, 0.7336, 0.7094], ["Zn", 0.3453, 0.2888, 0.7694], ["Zn", 0.5044, 0.3263, 0.656], ["O", 0.631, 0.5823, 0.8371], ["O", 0.3353, 0.1848, 0.9608], ["O", 0.4598, 0.2062, 0.7836], ["O", 0.566, 0.2735, 0.9074]]}, "structure_after_r2scan": {"lattice_angstrom": [[9.567, 5.524, 0.0], [-9.567, 5.524, 0.0], [0.0, 0.0, 46.852]], "sites_fractional": [["Ga", 0.9994, 0.502, 0.599], ["Ga", 0.1657, 0.8339, 0.5983], ["Ga", 0.993, 0.0004, 0.5972], ["Ga", 0.1663, 0.3312, 0.5926], ["Ga", 0.3319, 0.6644, 0.6022], ["Ga", 0.3332, 0.1649, 0.5987], ["Ga", 0.4992, 0.4953, 0.6013], ["Ga", 0.6609, 0.8261, 0.6009], ["Ga", 0.4969, 0.9965, 0.5992], ["Ga", 0.6675, 0.3351, 0.5994], ["Ga", 0.8328, 0.6667, 0.6], ["Ga", 0.8295, 0.1613, 0.598], ["N", 0.1681, 0.6664, 0.5858], ["N", 0.3323, 0.9985, 0.5847], ["N", 0.1656, 0.1649, 0.5844], ["N", 0.3339, 0.4998, 0.5863], ["N", 0.4963, 0.8282, 0.5862], ["N", 0.4998, 0.3327, 0.5853], ["N", 0.6635, 0.6625, 0.5862], ["N", 0.8232, 0.9938, 0.5843], ["N", 0.6645, 0.1662, 0.5855], ["N", 0.8338, 0.5008, 0.5852], ["N", 0.9986, 0.8341, 0.585], ["N", 0.9985, 0.3322, 0.5854], ["Ga", 0.1677, 0.6671, 0.5441], ["Ga", 0.3335, 0.9997, 0.5435], ["Ga", 0.167, 0.1651, 0.5426], ["Ga", 0.3359, 0.5025, 0.5437], ["Ga", 0.4998, 0.8327, 0.5444], ["Ga", 0.5005, 0.3339, 0.5439], ["Ga", 0.6666, 0.6665, 0.5444], ["Ga", 0.8309, 0.9983, 0.5433], ["Ga", 0.6656, 0.1666, 0.5439], ["Ga", 0.833, 0.5004, 0.5438], ["Ga", 0.9996, 0.8327, 0.5436], ["Ga", 0.9984, 0.3334, 0.5429], ["N", 0.0, 0.5, 0.5298], ["N", 0.1667, 0.8333, 0.5298], ["N", 0.0, 0.0, 0.5298], ["N", 0.1667, 0.3333, 0.5298], ["N", 0.3333, 0.6667, 0.5298], ["N", 0.3333, 0.1667, 0.5298], ["N", 0.5, 0.5, 0.5298], ["N", 0.6667, 0.8333, 0.5298], ["N", 0.5, 0.0, 0.5298], ["N", 0.6667, 0.3333, 0.5298], ["N", 0.8333, 0.6667, 0.5298], ["N", 0.8333, 0.1667, 0.5298], ["Ga", 0.0, 0.5, 0.488], ["Ga", 0.1667, 0.8333, 0.488], ["Ga", 0.0, 0.0, 0.488], ["Ga", 0.1667, 0.3333, 0.488], ["Ga", 0.3333, 0.6667, 0.488], ["Ga", 0.3333, 0.1667, 0.488], ["Ga", 0.5, 0.5, 0.488], ["Ga", 0.6667, 0.8333, 0.488], ["Ga", 0.5, 0.0, 0.488], ["Ga", 0.6667, 0.3333, 0.488], ["Ga", 0.8333, 0.6667, 0.488], ["Ga", 0.8333, 0.1667, 0.488], ["N", 0.1667, 0.6667, 0.4743], ["N", 0.3333, 1.0, 0.4743], ["N", 0.1667, 0.1667, 0.4743], ["N", 0.3333, 0.5, 0.4743], ["N", 0.5, 0.8333, 0.4743], ["N", 0.5, 0.3333, 0.4743], ["N", 0.6667, 0.6667, 0.4743], ["N", 0.8333, 1.0, 0.4743], ["N", 0.6667, 0.1667, 0.4743], ["N", 0.8333, 0.5, 0.4743], ["N", 0.0, 0.8333, 0.4743], ["N", 1.0, 0.3333, 0.4743], ["Ga", 0.1667, 0.6667, 0.4326], ["Ga", 0.3333, 1.0, 0.4326], ["Ga", 0.1667, 0.1667, 0.4326], ["Ga", 0.3333, 0.5, 0.4326], ["Ga", 0.5, 0.8333, 0.4326], ["Ga", 0.5, 0.3333, 0.4326], ["Ga", 0.6667, 0.6667, 0.4326], ["Ga", 0.8333, 1.0, 0.4326], ["Ga", 0.6667, 0.1667, 0.4326], ["Ga", 0.8333, 0.5, 0.4326], ["Ga", 0.0, 0.8333, 0.4326], ["Ga", 1.0, 0.3333, 0.4326], ["N", 0.0, 0.5, 0.4189], ["N", 0.1667, 0.8333, 0.4189], ["N", 0.0, 0.0, 0.4189], ["N", 0.1667, 0.3333, 0.4189], ["N", 0.3333, 0.6667, 0.4189], ["N", 0.3333, 0.1667, 0.4189], ["N", 0.5, 0.5, 0.4189], ["N", 0.6667, 0.8333, 0.4189], ["N", 0.5, 0.0, 0.4189], ["N", 0.6667, 0.3333, 0.4189], ["N", 0.8333, 0.6667, 0.4189], ["N", 0.8333, 0.1667, 0.4189], ["Ga", 0.0, 0.5, 0.3771], ["Ga", 0.1667, 0.8333, 0.3771], ["Ga", 0.0, 0.0, 0.3771], ["Ga", 0.1667, 0.3333, 0.3771], ["Ga", 0.3333, 0.6667, 0.3771], ["Ga", 0.3333, 0.1667, 0.3771], ["Ga", 0.5, 0.5, 0.3771], ["Ga", 0.6667, 0.8333, 0.3771], ["Ga", 0.5, 0.0, 0.3771], ["Ga", 0.6667, 0.3333, 0.3771], ["Ga", 0.8333, 0.6667, 0.3771], ["Ga", 0.8333, 0.1667, 0.3771], ["N", 0.1667, 0.6667, 0.3635], ["N", 0.3333, 1.0, 0.3635], ["N", 0.1667, 0.1667, 0.3635], ["N", 0.3333, 0.5, 0.3635], ["N", 0.5, 0.8333, 0.3635], ["N", 0.5, 0.3333, 0.3635], ["N", 0.6667, 0.6667, 0.3635], ["N", 0.8333, 1.0, 0.3635], ["N", 0.6667, 0.1667, 0.3635], ["N", 0.8333, 0.5, 0.3635], ["N", 0.0, 0.8333, 0.3635], ["N", 1.0, 0.3333, 0.3635], ["H", 0.3333, 1.0, 0.3417], ["H", 0.1667, 0.1667, 0.3417], ["H", 0.3333, 0.5, 0.3417], ["H", 0.5, 0.8333, 0.3417], ["H", 0.6667, 0.6667, 0.3417], ["H", 0.6667, 0.1667, 0.3417], ["H", 0.8333, 0.5, 0.3417], ["H", 0.0, 0.8333, 0.3417], ["H", 1.0, 0.3333, 0.3417], ["Ga", 0.0033, 0.5023, 0.0068], ["Ga", 0.1687, 0.8343, 0.9982], ["Ga", 0.005, 0.0018, 0.999], ["Ga", 0.1724, 0.3388, 0.9981], ["Ga", 0.3432, 0.6741, 0.9966], ["Ga", 0.3333, 0.1683, 0.9996], ["Ga", 0.4985, 0.4968, 0.0006], ["Ga", 0.6735, 0.8355, 0.0015], ["Ga", 0.5019, 0.0058, 0.9976], ["Ga", 0.6674, 0.332, 0.0008], ["Ga", 0.8336, 0.666, 0.0003], ["Ga", 0.8316, 0.1652, 0.0009], ["N", 0.1738, 0.6689, 0.0126], ["N", 0.3336, 0.0004, 0.0127], ["N", 0.1673, 0.1711, 0.0132], ["N", 0.3354, 0.5056, 0.0128], ["N", 0.5048, 0.8386, 0.0126], ["N", 0.5009, 0.3333, 0.0144], ["N", 0.6667, 0.6646, 0.0141], ["N", 0.8394, 0.0022, 0.0141], ["N", 0.6669, 0.166, 0.0144], ["N", 0.8357, 0.501, 0.0142], ["N", 0.0021, 0.8332, 0.0132], ["N", 0.0028, 0.3342, 0.0133], ["Ga", 0.1703, 0.6694, 0.0554], ["Ga", 0.334, 0.0005, 0.0545], ["Ga", 0.1667, 0.1672, 0.0548], ["Ga", 0.3335, 0.5012, 0.0546], ["Ga", 0.5004, 0.8345, 0.0545], ["Ga", 0.4995, 0.3331, 0.0555], ["Ga", 0.6662, 0.6661, 0.0555], ["Ga", 0.8346, 0.0001, 0.0554], ["Ga", 0.6657, 0.1656, 0.0554], ["Ga", 0.8319, 0.5001, 0.0562], ["Ga", 0.0006, 0.8339, 0.0549], ["Ga", 0.0007, 0.3316, 0.0558], ["N", 0.0, 0.5, 0.0691], ["N", 0.1667, 0.8333, 0.0691], ["N", 0.0, 0.0, 0.0691], ["N", 0.1667, 0.3333, 0.0691], ["N", 0.3333, 0.6667, 0.0691], ["N", 0.3333, 0.1667, 0.0691], ["N", 0.5, 0.5, 0.0691], ["N", 0.6667, 0.8333, 0.0691], ["N", 0.5, 0.0, 0.0691], ["N", 0.6667, 0.3333, 0.0691], ["N", 0.8333, 0.6667, 0.0691], ["N", 0.8333, 0.1667, 0.0691], ["Ga", 0.0, 0.5, 0.1109], ["Ga", 0.1667, 0.8333, 0.1109], ["Ga", 0.0, 0.0, 0.1109], ["Ga", 0.1667, 0.3333, 0.1109], ["Ga", 0.3333, 0.6667, 0.1109], ["Ga", 0.3333, 0.1667, 0.1109], ["Ga", 0.5, 0.5, 0.1109], ["Ga", 0.6667, 0.8333, 0.1109], ["Ga", 0.5, 0.0, 0.1109], ["Ga", 0.6667, 0.3333, 0.1109], ["Ga", 0.8333, 0.6667, 0.1109], ["Ga", 0.8333, 0.1667, 0.1109], ["N", 0.1667, 0.6667, 0.1245], ["N", 0.3333, 1.0, 0.1245], ["N", 0.1667, 0.1667, 0.1245], ["N", 0.3333, 0.5, 0.1245], ["N", 0.5, 0.8333, 0.1245], ["N", 0.5, 0.3333, 0.1245], ["N", 0.6667, 0.6667, 0.1245], ["N", 0.8333, 1.0, 0.1245], ["N", 0.6667, 0.1667, 0.1245], ["N", 0.8333, 0.5, 0.1245], ["N", 0.0, 0.8333, 0.1245], ["N", 1.0, 0.3333, 0.1245], ["Ga", 0.1667, 0.6667, 0.1663], ["Ga", 0.3333, 1.0, 0.1663], ["Ga", 0.1667, 0.1667, 0.1663], ["Ga", 0.3333, 0.5, 0.1663], ["Ga", 0.5, 0.8333, 0.1663], ["Ga", 0.5, 0.3333, 0.1663], ["Ga", 0.6667, 0.6667, 0.1663], ["Ga", 0.8333, 1.0, 0.1663], ["Ga", 0.6667, 0.1667, 0.1663], ["Ga", 0.8333, 0.5, 0.1663], ["Ga", 0.0, 0.8333, 0.1663], ["Ga", 1.0, 0.3333, 0.1663], ["N", 0.0, 0.5, 0.18], ["N", 0.1667, 0.8333, 0.18], ["N", 0.0, 0.0, 0.18], ["N", 0.1667, 0.3333, 0.18], ["N", 0.3333, 0.6667, 0.18], ["N", 0.3333, 0.1667, 0.18], ["N", 0.5, 0.5, 0.18], ["N", 0.6667, 0.8333, 0.18], ["N", 0.5, 0.0, 0.18], ["N", 0.6667, 0.3333, 0.18], ["N", 0.8333, 0.6667, 0.18], ["N", 0.8333, 0.1667, 0.18], ["Ga", 0.0, 0.5, 0.2217], ["Ga", 0.1667, 0.8333, 0.2217], ["Ga", 0.0, 0.0, 0.2217], ["Ga", 0.1667, 0.3333, 0.2217], ["Ga", 0.3333, 0.6667, 0.2217], ["Ga", 0.3333, 0.1667, 0.2217], ["Ga", 0.5, 0.5, 0.2217], ["Ga", 0.6667, 0.8333, 0.2217], ["Ga", 0.5, 0.0, 0.2217], ["Ga", 0.6667, 0.3333, 0.2217], ["Ga", 0.8333, 0.6667, 0.2217], ["Ga", 0.8333, 0.1667, 0.2217], ["N", 0.1667, 0.6667, 0.2354], ["N", 0.3333, 1.0, 0.2354], ["N", 0.1667, 0.1667, 0.2354], ["N", 0.3333, 0.5, 0.2354], ["N", 0.5, 0.8333, 0.2354], ["N", 0.5, 0.3333, 0.2354], ["N", 0.6667, 0.6667, 0.2354], ["N", 0.8333, 1.0, 0.2354], ["N", 0.6667, 0.1667, 0.2354], ["N", 0.8333, 0.5, 0.2354], ["N", 0.0, 0.8333, 0.2354], ["N", 1.0, 0.3333, 0.2354], ["H", 0.3333, 1.0, 0.2572], ["H", 0.1667, 0.1667, 0.2572], ["H", 0.3333, 0.5, 0.2572], ["H", 0.5, 0.8333, 0.2572], ["H", 0.6667, 0.6667, 0.2572], ["H", 0.6667, 0.1667, 0.2572], ["H", 0.8333, 0.5, 0.2572], ["H", 0.0, 0.8333, 0.2572], ["H", 1.0, 0.3333, 0.2572], ["O", 0.0013, 0.1717, 0.9163], ["O", 0.9721, 0.7167, 0.6943], ["Dy", 0.681, 0.1966, 0.93], ["O", 0.6494, 0.9796, 0.6866], ["Zn", 0.876, 0.5798, 0.8355], ["O", 0.8205, 0.6539, 0.9611], ["O", 0.3251, 0.6521, 0.642], ["Dy", 0.0611, 0.8958, 0.8666], ["O", 0.6208, 0.1357, 0.863], ["O", 0.6848, 0.5607, 0.6934], ["Zn", 0.9861, 0.3312, 0.6567], ["O", 0.847, 0.3295, 0.6853], ["Zn", 0.503, 0.3244, 0.9454], ["Dy", 0.0006, 0.5058, 0.886], ["Zn", 0.7376, 0.7771, 0.8355], ["Dy", 0.1057, 0.1552, 0.7089], ["Zn", 0.4833, 0.8252, 0.6652], ["O", 0.2236, 0.9988, 0.9049], ["O", 0.9149, 0.7651, 0.8302], ["Dy", 0.2949, 0.7766, 0.8423], ["O", 0.9747, 0.0152, 0.6349], ["Dy", 0.2404, 0.9902, 0.7883], ["O", 0.4099, 0.482, 0.7819], ["O", 0.7443, 0.7747, 0.7407], ["O", 0.478, 0.7694, 0.8268], ["O", 0.5086, 0.1935, 0.687], ["O", 0.9382, 0.308, 0.8558], ["Dy", 0.8466, 0.7545, 0.7792], ["O", 0.5085, 0.011, 0.9581], ["O", 0.7872, 0.476, 0.8699], ["O", 0.215, 0.5913, 0.9049], ["Zn", 0.2667, 0.2954, 0.8603], ["O", 0.4904, 0.4896, 0.9609], ["O", 0.1204, 0.2965, 0.6744], ["Dy", 0.7307, 0.9604, 0.7271], ["O", 0.7203, 0.2659, 0.7419], ["O", 0.6755, 0.3462, 0.6389], ["O", 0.1, 0.1123, 0.8611], ["Zn", 0.6061, 0.8738, 0.7973], ["O", 0.2474, 0.6582, 0.7513], ["Zn", 0.1706, 0.6779, 0.6573], ["O", 0.2534, 0.9579, 0.841], ["Dy", 0.8417, 0.5192, 0.6694], ["Dy", 0.0064, 0.8766, 0.6605], ["O", 0.5857, 0.9317, 0.7611], ["O", 0.1775, 0.3672, 0.9587], ["O", 0.1539, 0.8078, 0.9598], ["Dy", 0.6676, 0.1626, 0.6647], ["O", 0.3342, 0.1627, 0.6371], ["Zn", 0.5908, 0.9529, 0.8716], ["O", 0.1632, 0.8369, 0.6379], ["Dy", 0.5802, 0.4572, 0.8808], ["O", 0.6477, 0.8113, 0.6409], ["Dy", 0.9528, 0.3678, 0.7256], ["Dy", 0.4975, 0.1781, 0.7351], ["O", 0.7656, 0.4103, 0.8112], ["Dy", 0.1886, 0.1547, 0.9262], ["Zn", 0.0336, 0.2124, 0.7713], ["Zn", 0.8558, 0.0174, 0.9417], ["Zn", 0.4285, 0.5757, 0.8227], ["O", 0.4454, 0.2937, 0.8495], ["Dy", 0.3323, 0.0082, 0.6673], ["O", 0.685, 0.5342, 0.7702], ["Dy", 0.5577, 0.5469, 0.7315], ["O", 0.0119, 0.9961, 0.9594], ["Zn", 0.3926, 0.8463, 0.7617], ["O", 0.8916, 0.948, 0.6928], ["Dy", 0.9848, 0.8043, 0.9349], ["Zn", 0.0837, 0.406, 0.828], ["Zn", 0.7104, 0.8168, 0.8971], ["Zn", 0.5543, 0.8732, 0.9458], ["Dy", 0.4112, 0.1042, 0.874], ["O", 0.4892, 0.4796, 0.6406], ["O", 0.909, 0.8881, 0.901], ["O", 0.3719, 0.7032, 0.9565], ["Zn", 0.0014, 0.316, 0.9411], ["O", 0.315, 0.8167, 0.6871], ["O", 0.6945, 0.8361, 0.9619], ["O", 0.8453, 0.6758, 0.6389], ["O", 0.0762, 0.5951, 0.8356], ["Zn", 0.2591, 0.4963, 0.7628], ["O", 0.3248, 0.9652, 0.745], ["Dy", 0.1504, 0.7565, 0.7216], ["O", 0.4884, 0.6465, 0.6983], ["O", 0.8899, 0.3664, 0.9197], ["Zn", 0.6024, 0.64, 0.6645], ["O", 0.9267, 0.1506, 0.736], ["O", 0.5786, 0.6309, 0.9085], ["O", 0.9566, 0.54, 0.7487], ["O", 0.7792, 0.8827, 0.7999], ["O", 0.0718, 0.3923, 0.7863], ["O", 0.1866, 0.3835, 0.7287], ["O", 0.7352, 0.9134, 0.8606], ["O", 0.1705, 0.008, 0.6929], ["Zn", 0.8069, 0.9861, 0.6576], ["Zn", 0.758, 0.3003, 0.8456], ["Dy", 0.3416, 0.5202, 0.9272], ["O", 0.4015, 0.8895, 0.8833], ["Dy", 0.0908, 0.6232, 0.7855], ["O", 0.6624, 0.3249, 0.9627], ["O", 0.6841, 0.9797, 0.9137], ["O", 0.0054, 0.5032, 0.6383], ["O", 0.3328, 0.3485, 0.9016], ["O", 0.834, 0.1639, 0.6372], ["Dy", 0.2665, 0.7992, 0.9212], ["Dy", 0.9179, 0.1157, 0.8746], ["Dy", 0.2667, 0.5131, 0.6884], ["O", 0.8318, 0.1646, 0.9621], ["Zn", 0.6577, 0.6515, 0.9471], ["O", 0.2617, 0.4476, 0.8421], ["O", 0.4155, 0.3223, 0.728], ["O", 0.0572, 0.7992, 0.7701], ["O", 0.0988, 0.5567, 0.695], ["O", 0.1402, 0.1216, 0.7689], ["Dy", 0.5534, 0.3972, 0.8071], ["O", 0.4947, 0.9922, 0.6383], ["O", 0.2859, 0.8182, 0.798], ["Zn", 0.7751, 0.4196, 0.7667], ["O", 0.0581, 0.7245, 0.8982], ["Zn", 0.8341, 0.7531, 0.7087], ["Zn", 0.3206, 0.2854, 0.7643], ["Zn", 0.4935, 0.3196, 0.6561], ["O", 0.5998, 0.5773, 0.8381], ["O", 0.3275, 0.1847, 0.9613], ["O", 0.4339, 0.2054, 0.7821], ["O", 0.5433, 0.2709, 0.908]]}, "definitions": "The barrier for holes is the channel's valence edge less the insulator's, and that for electrons is the insulator's conduction edge less the channel's. By our own rule, the glass's valence edge passes over one filled level for every 20 anions, which in oxides usually puts it 0.2 to 0.7 eV under the highest, and with nitrogen can put it further. Its conduction edge passes over up to as many empty levels that are spread over fewer than ten atoms.", "run_times": ["r²SCAN and HSE06 on the channel's crystal in our DFT code (4 atoms): 11 s on 16 vCPUs (Intel Xeon).", "melt, quench and vibrations of the glass with PET-MAD, 6 runs (117 atoms): 1,708 to 1,811 s each on 4 vCPUs (AMD EPYC).", "r²SCAN relaxation of the glass in our DFT code, 6 runs (117 atoms): 115 to 1,409 s each on 16 vCPUs (AMD EPYC).", "levels of the glass in our DFT code, once with HSE06 and twice with dielectric-dependent PBE0, 6 runs (117 atoms): 348 to 911 s each on 16 vCPUs (AMD EPYC, Intel Xeon).", "melt and quench of the insulator on the channel with PET-MAD, 10 runs (294 atoms): 773 to 1,813 s each on 16 vCPUs (AMD EPYC, Intel Xeon).", "r²SCAN relaxation of the stack in our DFT code, 10 runs (384 atoms): 349 to 918 s each on 16 vCPUs (AMD EPYC)."]}